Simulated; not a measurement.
{"material": "GaAs/MgS₀.₈₇₅Se₀.₀₆₂₅Te₀.₀₆₂₅ on Ge(110)", "family": "junctions between semiconductors of different families", "design": {"substrate": "Ge", "face": "110", "first": "GaAs", "second": "MgS0.875Se0.0625Te0.0625"}, "junction": "GaAs/MgS₀.₈₇₅Se₀.₀₆₂₅Te₀.₀₆₂₅ on Ge(110)", "substrate": "Ge", "face": "110", "method": "VASP. Each layer is strained to the substrate's lattice and relaxed in r²SCAN+rVV10. Its band edges are HSE06's, plus the shift that spin–orbit coupling gives the valence edge in r²SCAN. A superlattice of the two, relaxed in r²SCAN, lines them up. An alloy's conduction edge is the centre of its lowest unfolded valley. Its valence edge comes from the centre of its cell's three top levels, split again by the standard three-band formula, with its parents' calculated splitting under this strain and the cell's own strength of spin–orbit coupling.", "check_against_measurements": {"summary": "Against 14 measured junctions between families, the barrier for holes missed by 0.38 eV on average and by up to 0.75. Ten have germanium or its tin alloy as one side, six of them from one laboratory, and all ten steps came out too large in size. Only two join a III–V to a II–VI, and both came out about 0.2 eV too small. The other two, with silicon and copper chloride, came out 0.6 eV too small, and silicon-rich layers were left out of these rules after that was seen. Ten were measured on (001), where the offset depends on the interface's make-up, and all were calculated on (110). Barriers for electrons missed by 0.34 on average, their changes were no better than predicting none, and the gaps weren't scored.", "properties": {"barrier for holes": {"bar": "missed, with values 0.38 eV off on average against a bar of 0.34, though its error in a change is 0.17 where predicting no change has 0.49", "least_change_taken_as_resolved": "0.65 eV"}}, "failed": {"barrier for electrons": "an error in a change of 0.34 eV, against a bar of 0.17 and 0.33 for predicting no change"}}, "limits": "The atoms are at rest and the interfaces abrupt. Each layer is taken as coherent and uniform, whether or not it could be grown so. This method's gaps are mostly too small, by up to about 0.3 eV in cubic III–V compounds, 0.5 in cubic II–VI ones and 0.9 in ZnO, so it can close a narrow gap that is really open. Real interfaces between families mix and dope each other, which is left out. Against the centre of the top levels in cells of 256 atoms, in r²SCAN without spin–orbit coupling, an alloy's valence edge was mostly within 0.04 eV, but up to 0.12 too low in alloys of very unlike anions, whose highest, partly localised level lay up to 0.18 above it. The small cell also mixes the valleys, so the conduction edge can lie 0.3 eV above the cell's lowest level, and is then uncertain by about 0.1.", "definition": "A barrier is the step in energy that a carrier meets in passing from the first layer into the second, as the mean of the superlattice's two interfaces. For electrons it is the second layer's conduction edge less the first's, and for holes the first layer's valence edge less the second's.", "barriers_eV": {"HSE06": {"electrons": 0.469, "holes": 1.855}, "HSE06 with spin–orbit coupling": {"electrons": 0.469, "holes": 1.836}}, "alignment_as_calculated": "of type I, with both carriers in the first layer, though its smaller barrier is near enough to zero for the method's error to change the type", "first_layer": {"material": "GaAs", "cell": "four atoms", "unstrained_a_by_Vegards_law_A": 5.651, "mean_strain_in_plane_percent": -0.02, "strain_along_growth_axis_percent": 0.01, "mean_tensile_stress_in_plane_GPa": -0.1, "mean_bond_lengths_A": {"Ga–As": 2.447}, "band_gap_eV": {"HSE06": 1.414, "HSE06 with spin–orbit coupling": 1.306}, "HSE06_valleys_above_conduction_edge_eV": {"Γ": [0.0], "L": [0.35, 0.35, 0.35, 0.35], "Δ": [0.62, 0.62, 0.62], "X": [0.65, 0.65, 0.65]}, "r2SCAN_splitting_of_top_two_valence_bands_eV": 0.001, "structure_before_relaxing": {"cell_A": [[3.995, 0.0, 0.0], [0.0, 5.65, 0.0], [0.0, 0.0, 3.996]], "symbols": ["Ga", "As", "Ga", "As"], "positions_A": [[0.0, 0.0, 0.999], [0.0, 1.412, 2.997], [1.998, 2.825, 2.997], [1.998, 4.238, 0.999]]}, "structure_after_relaxing": {"cell_A": [[3.995, 0.0, 0.0], [0.0, 5.65, 0.0], [0.0, 0.0, 3.996]], "symbols": ["Ga", "As", "Ga", "As"], "positions_A": [[0.0, 0.0, 0.999], [0.0, 1.412, 2.997], [1.998, 2.825, 2.997], [1.998, 4.238, 0.999]]}}, "second_layer": {"material": "MgS0.875Se0.0625Te0.0625", "cell": "one special quasirandom structure of 32 atoms", "unstrained_a_by_Vegards_law_A": 5.715, "mean_strain_in_plane_percent": -1.14, "strain_along_growth_axis_percent": 1.21, "mean_tensile_stress_in_plane_GPa": -1.0, "mean_bond_lengths_A": {"Mg–S": 2.448, "Mg–Se": 2.534, "Mg–Te": 2.687}, "band_gap_eV": {"HSE06": 3.738, "HSE06 with spin–orbit coupling": 3.61}, "HSE06_valleys_above_conduction_edge_eV": {"Γ": [0.0], "X": [0.34, 0.34, 0.3], "Δ": [0.54, 0.54, 0.5], "L": [1.73, 1.72, 1.6, 1.6]}, "splitting_of_top_two_valence_bands_from_its_parents_under_this_strain_eV": 0.081, "small_cells_own_highest_level_above_the_valence_edge_eV": 0.075, "structure_before_relaxing": {"cell_A": [[7.99, 0.0, 0.0], [0.0, 11.3, 0.0], [0.0, 0.0, 8.138]], "symbols": ["Mg", "S", "Mg", "S", "Mg", "S", "Mg", "S", "Mg", "S", "Mg", "S", "Mg", "S", "Mg", "S", "Mg", "S", "Mg", "S", "Mg", "Se", "Mg", "S", "Mg", "S", "Mg", "S", "Mg", "S", "Mg", "Te"], "positions_A": [[0.0, 0.0, 1.017], [0.0, 1.412, 3.052], [1.998, 2.825, 3.052], [1.998, 4.238, 1.017], [0.0, 0.0, 5.086], [0.0, 1.412, 7.121], [1.998, 2.825, 7.121], [1.998, 4.238, 5.086], [0.0, 5.65, 1.017], [0.0, 7.062, 3.052], [1.998, 8.475, 3.052], [1.998, 9.888, 1.017], [0.0, 5.65, 5.086], [0.0, 7.062, 7.121], [1.998, 8.475, 7.121], [1.998, 9.888, 5.086], [3.995, 0.0, 1.017], [3.995, 1.412, 3.052], [5.993, 2.825, 3.052], [5.993, 4.238, 1.017], [3.995, 0.0, 5.086], [3.995, 1.412, 7.121], [5.993, 2.825, 7.121], [5.993, 4.238, 5.086], [3.995, 5.65, 1.017], [3.995, 7.062, 3.052], [5.993, 8.475, 3.052], [5.993, 9.888, 1.017], [3.995, 5.65, 5.086], [3.995, 7.062, 7.121], [5.993, 8.475, 7.121], [5.993, 9.888, 5.086]]}, "structure_after_relaxing": {"cell_A": [[7.99, 0.0, 0.0], [0.0, 11.3, 0.0], [0.0, 0.0, 8.18]], "symbols": ["Mg", "S", "Mg", "S", "Mg", "S", "Mg", "S", "Mg", "S", "Mg", "S", "Mg", "S", "Mg", "S", "Mg", "S", "Mg", "S", "Mg", "Se", "Mg", "S", "Mg", "S", "Mg", "S", "Mg", "S", "Mg", "Te"], "positions_A": [[0.005, 0.025, 1.024], [0.027, 1.462, 3.036], [1.997, 2.904, 3.065], [1.987, 4.236, 1.034], [0.164, 0.167, 5.108], [0.023, 1.451, 7.188], [1.943, 2.934, 7.169], [1.992, 4.257, 5.109], [0.006, 5.621, 1.024], [0.036, 6.982, 3.04], [1.994, 8.45, 3.063], [1.983, 9.857, 1.039], [-0.0, 5.676, 5.113], [0.04, 6.998, 7.188], [1.997, 8.499, 7.16], [1.981, 9.844, 5.095], [3.991, -0.035, 1.082], [3.969, 1.464, 3.031], [5.994, 2.851, 3.069], [5.996, 4.234, 1.034], [3.831, 0.105, 5.045], [3.977, 1.444, 7.188], [6.051, 2.906, 7.156], [6.0, 4.251, 5.101], [3.979, 5.612, 1.019], [3.962, 6.984, 3.037], [5.997, 8.31, 2.899], [6.007, 9.866, 1.034], [3.996, 5.673, 5.114], [3.955, 7.0, 7.188], [5.993, 8.331, 7.328], [6.011, 9.843, 5.104]]}}, "superlattice_before_relaxing": {"cell_A": [[7.99, 0.0, 0.0], [0.0, 11.3, 0.0], [0.0, 0.0, 32.346]], "symbols": ["Ga", "As", "Ga", "As", "Ga", "As", "Ga", "As", "Ga", "As", "Ga", "As", "Ga", "As", "Ga", "As", "Ga", "As", "Ga", "As", "Ga", "As", "Ga", "As", "Ga", "As", "Ga", "As", "Ga", "As", "Ga", "As", "Ga", "As", "Ga", "As", "Ga", "As", "Ga", "As", "Ga", "As", "Ga", "As", "Ga", "As", "Ga", "As", "Ga", "As", "Ga", "As", "Ga", "As", "Ga", "As", "Ga", "As", "Ga", "As", "Ga", "As", "Ga", "As", "Mg", "S", "Mg", "S", "Mg", "S", "Mg", "S", "Mg", "S", "Mg", "S", "Mg", "S", "Mg", "S", "Mg", "S", "Mg", "S", "Mg", "Se", "Mg", "S", "Mg", "S", "Mg", "S", "Mg", "S", "Mg", "Te", "Mg", "S", "Mg", "S", "Mg", "S", "Mg", "S", "Mg", "S", "Mg", "S", "Mg", "S", "Mg", "S", "Mg", "S", "Mg", "S", "Mg", "Se", "Mg", "S", "Mg", "S", "Mg", "S", "Mg", "S", "Mg", "Te"], "positions_A": [[7.99, 0.0, 0.999], [7.99, 1.412, 2.997], [1.998, 2.825, 2.997], [1.998, 4.238, 0.999], [7.99, 0.0, 4.995], [7.99, 1.412, 6.993], [1.998, 2.825, 6.993], [1.998, 4.238, 4.995], [7.99, 0.0, 8.992], [7.99, 1.412, 10.99], [1.998, 2.825, 10.99], [1.998, 4.238, 8.992], [7.99, 0.0, 12.988], [7.99, 1.412, 14.986], [1.998, 2.825, 14.986], [1.998, 4.238, 12.988], [7.99, 5.65, 0.999], [7.99, 7.062, 2.997], [1.998, 8.475, 2.997], [1.998, 9.888, 0.999], [7.99, 5.65, 4.995], [7.99, 7.062, 6.993], [1.998, 8.475, 6.993], [1.998, 9.888, 4.995], [7.99, 5.65, 8.992], [7.99, 7.062, 10.99], [1.998, 8.475, 10.99], [1.998, 9.888, 8.992], [7.99, 5.65, 12.988], [7.99, 7.062, 14.986], [1.998, 8.475, 14.986], [1.998, 9.888, 12.988], [3.995, 0.0, 0.999], [3.995, 1.412, 2.997], [5.993, 2.825, 2.997], [5.993, 4.238, 0.999], [3.995, 0.0, 4.995], [3.995, 1.412, 6.993], [5.993, 2.825, 6.993], [5.993, 4.238, 4.995], [3.995, 0.0, 8.992], [3.995, 1.412, 10.99], [5.993, 2.825, 10.99], [5.993, 4.238, 8.992], [3.995, 0.0, 12.988], [3.995, 1.412, 14.986], [5.993, 2.825, 14.986], [5.993, 4.238, 12.988], [3.995, 5.65, 0.999], [3.995, 7.062, 2.997], [5.993, 8.475, 2.997], [5.993, 9.888, 0.999], [3.995, 5.65, 4.995], [3.995, 7.062, 6.993], [5.993, 8.475, 6.993], [5.993, 9.888, 4.995], [3.995, 5.65, 8.992], [3.995, 7.062, 10.99], [5.993, 8.475, 10.99], [5.993, 9.888, 8.992], [3.995, 5.65, 12.988], [3.995, 7.062, 14.986], [5.993, 8.475, 14.986], [5.993, 9.888, 12.988], [0.005, 0.025, 17.01], [0.027, 1.462, 19.021], [1.997, 2.904, 19.05], [1.987, 4.236, 17.019], [0.164, 0.167, 21.093], [0.023, 1.451, 23.173], [1.943, 2.934, 23.154], [1.992, 4.257, 21.095], [0.006, 5.621, 17.009], [0.036, 6.982, 19.025], [1.994, 8.45, 19.048], [1.983, 9.857, 17.024], [7.99, 5.676, 21.098], [0.04, 6.998, 23.173], [1.997, 8.499, 23.146], [1.981, 9.844, 21.08], [3.991, 11.265, 17.067], [3.969, 1.464, 19.016], [5.994, 2.851, 19.054], [5.996, 4.234, 17.019], [3.831, 0.105, 21.03], [3.977, 1.444, 23.173], [6.051, 2.906, 23.141], [6.0, 4.251, 21.087], [3.979, 5.612, 17.004], [3.962, 6.984, 19.022], [5.997, 8.31, 18.884], [6.007, 9.866, 17.02], [3.996, 5.673, 21.099], [3.955, 7.0, 23.173], [5.993, 8.331, 23.313], [6.011, 9.843, 21.089], [0.005, 0.025, 25.19], [0.027, 1.462, 27.201], [1.997, 2.904, 27.23], [1.987, 4.236, 25.199], [0.164, 0.167, 29.274], [0.023, 1.451, 31.353], [1.943, 2.934, 31.334], [1.992, 4.257, 29.275], [0.006, 5.621, 25.189], [0.036, 6.982, 27.205], [1.994, 8.45, 27.228], [1.983, 9.857, 25.204], [7.99, 5.676, 29.278], [0.04, 6.998, 31.354], [1.997, 8.499, 31.326], [1.981, 9.844, 29.261], [3.991, 11.265, 25.247], [3.969, 1.464, 27.197], [5.994, 2.851, 27.234], [5.996, 4.234, 25.2], [3.831, 0.105, 29.21], [3.977, 1.444, 31.353], [6.051, 2.906, 31.322], [6.0, 4.251, 29.267], [3.979, 5.612, 25.184], [3.962, 6.984, 27.202], [5.997, 8.31, 27.065], [6.007, 9.866, 25.2], [3.996, 5.673, 29.28], [3.955, 7.0, 31.353], [5.993, 8.331, 31.494], [6.011, 9.843, 29.269]]}, "superlattice_after_relaxing": {"cell_A": [[7.99, 0.0, 0.0], [0.0, 11.3, 0.0], [0.0, 0.0, 32.346]], "symbols": ["Ga", "As", "Ga", "As", "Ga", "As", "Ga", "As", "Ga", "As", "Ga", "As", "Ga", "As", "Ga", "As", "Ga", "As", "Ga", "As", "Ga", "As", "Ga", "As", "Ga", "As", "Ga", "As", "Ga", "As", "Ga", "As", "Ga", "As", "Ga", "As", "Ga", "As", "Ga", "As", "Ga", "As", "Ga", "As", "Ga", "As", "Ga", "As", "Ga", "As", "Ga", "As", "Ga", "As", "Ga", "As", "Ga", "As", "Ga", "As", "Ga", "As", "Ga", "As", "Mg", "S", "Mg", "S", "Mg", "S", "Mg", "S", "Mg", "S", "Mg", "S", "Mg", "S", "Mg", "S", "Mg", "S", "Mg", "S", "Mg", "Se", "Mg", "S", "Mg", "S", "Mg", "S", "Mg", "S", "Mg", "Te", "Mg", "S", "Mg", "S", "Mg", "S", "Mg", "S", "Mg", "S", "Mg", "S", "Mg", "S", "Mg", "S", "Mg", "S", "Mg", "S", "Mg", "Se", "Mg", "S", "Mg", "S", "Mg", "S", "Mg", "S", "Mg", "Te"], "positions_A": [[7.997, 0.061, 1.047], [7.988, 1.568, 2.978], [1.997, 2.979, 3.021], [1.99, 4.338, 1.014], [7.99, 0.156, 4.992], [7.991, 1.569, 6.998], [1.997, 2.984, 7.022], [1.998, 4.388, 5.019], [7.991, 0.156, 9.002], [7.992, 1.567, 11.004], [1.997, 2.983, 11.024], [1.997, 4.393, 9.022], [7.991, 0.169, 13.011], [7.989, 1.489, 15.055], [1.998, 2.859, 14.928], [1.997, 4.398, 13.028], [8.0, 5.713, 1.094], [7.985, 7.237, 3.002], [1.995, 8.647, 3.001], [1.992, 9.965, 0.95], [7.99, 5.802, 4.994], [7.991, 7.214, 7.0], [1.997, 8.63, 7.014], [1.999, 10.042, 5.012], [7.991, 5.805, 9.003], [7.991, 7.213, 11.003], [1.997, 8.629, 11.03], [1.997, 10.04, 9.022], [7.992, 5.819, 13.012], [7.985, 7.162, 15.041], [1.998, 8.534, 14.961], [1.998, 10.05, 13.037], [3.987, 0.034, 1.101], [3.997, 1.568, 3.002], [5.993, 2.992, 2.995], [6.0, 4.344, 0.967], [3.995, 0.159, 5.01], [3.994, 1.571, 7.009], [5.993, 2.983, 7.015], [5.992, 4.387, 5.008], [3.994, 0.155, 9.007], [3.994, 1.568, 11.003], [5.993, 2.982, 11.03], [5.993, 4.392, 9.021], [3.994, 0.17, 13.006], [3.997, 1.492, 15.045], [5.993, 2.87, 14.955], [5.993, 4.398, 13.04], [3.984, 5.699, 1.072], [3.999, 7.235, 2.982], [5.995, 8.663, 3.043], [5.998, 9.979, 1.006], [3.995, 5.806, 4.984], [3.995, 7.214, 6.996], [5.993, 8.627, 7.03], [5.991, 10.047, 5.046], [3.995, 5.805, 9.001], [3.995, 7.213, 11.002], [5.993, 8.626, 11.019], [5.993, 10.042, 9.024], [3.994, 5.819, 13.013], [4.001, 7.162, 15.044], [5.993, 8.545, 14.91], [5.993, 10.056, 13.005], [0.008, -0.106, 17.094], [0.031, 1.333, 19.084], [1.996, 2.76, 19.024], [1.999, 4.095, 16.969], [0.156, 0.017, 21.125], [0.02, 1.313, 23.185], [1.942, 2.793, 23.132], [1.988, 4.116, 21.073], [0.01, 5.5, 17.016], [0.04, 6.837, 19.044], [1.994, 8.306, 19.045], [1.998, 9.75, 17.042], [7.988, 5.537, 21.105], [0.038, 6.867, 23.166], [2.0, 8.348, 23.127], [1.981, 9.708, 21.073], [3.99, 11.189, 17.07], [3.967, 1.339, 19.046], [5.997, 2.7, 19.065], [5.992, 4.093, 17.02], [3.838, -0.039, 21.034], [3.978, 1.305, 23.171], [6.051, 2.762, 23.123], [6.003, 4.113, 21.08], [3.985, 5.505, 17.026], [3.954, 6.838, 19.062], [5.994, 8.135, 18.792], [5.994, 9.762, 16.959], [3.998, 5.516, 21.119], [3.958, 6.864, 23.17], [5.992, 8.198, 23.264], [6.009, 9.685, 21.009], [0.007, -0.129, 25.184], [0.021, 1.307, 27.188], [1.992, 2.737, 27.171], [1.989, 4.098, 25.167], [0.152, 0.006, 29.257], [0.024, 1.326, 31.332], [1.93, 2.845, 31.281], [1.985, 4.113, 29.195], [0.021, 5.491, 25.178], [0.037, 6.853, 27.189], [1.99, 8.32, 27.169], [1.985, 9.722, 25.163], [7.987, 5.529, 29.251], [0.044, 6.871, 31.341], [1.998, 8.38, 31.25], [1.981, 9.712, 29.182], [3.992, 11.114, 25.238], [3.975, 1.319, 27.178], [5.999, 2.704, 27.181], [6.002, 4.109, 25.167], [3.84, -0.049, 29.184], [3.973, 1.344, 31.32], [6.061, 2.798, 31.245], [6.003, 4.114, 29.185], [3.975, 5.475, 25.174], [3.956, 6.85, 27.189], [5.995, 8.167, 27.023], [6.007, 9.723, 25.159], [3.996, 5.507, 29.254], [3.95, 6.867, 31.33], [5.99, 8.194, 31.498], [6.006, 9.679, 29.241]]}, "run_times": ["r²SCAN+rVV10 relaxation of a strained layer in VASP, 2 runs (4 to 32 atoms): 59 to 5,358 s each on 16 vCPUs (AMD EPYC).", "r²SCAN and HSE06 levels of a strained layer in VASP, 2 runs (4 to 32 atoms): 190 to 1,064 s each on 16 vCPUs (AMD EPYC).", "r²SCAN levels of a strained layer, without and with spin–orbit coupling, in VASP, 2 runs (4 to 32 atoms): 41 to 619 s each on 16 vCPUs (AMD EPYC, Intel Xeon).", "r²SCAN relaxation of the superlattice in VASP (128 atoms): 2,626 s on 60 vCPUs (AMD EPYC)."]}